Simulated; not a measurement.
{"formula": "Ca3RhAg2", "space_group": "Cmmm", "property": "Bader charges", "method": {"name": "r²SCAN, with Bader's analysis of the density", "program": "our DFT code", "known_error": "In our tests on over 100 crystals, our DFT code's and VASP's mean charges of an element differed by 0.01 e in the median, and by about 0.3 e at most, in perchlorates, where our DFT code's match a calculation with all the electrons."}, "notes": ["A Bader charge is not an oxidation state: in a salt it's usually smaller, and in an alloy it also counts how the atoms share the space.", "Our own script averages the atoms' charges, and gives any maximum of the density on a bond between two like atoms of a non-metal or metalloid to those atoms.", "Electrons between the atoms, as in an electride, count as an atom's unless the density has a maximum there."], "values": {"mean_charges_e": {"Ca": 1.31, "Rh": -1.73, "Ag": -1.1}, "mean_basin_volumes_Å3": {"Ca": 14.2, "Rh": 32.2, "Ag": 31.9}}, "structure": {"cell": {"a": 5.045, "b": 15.091, "c": 7.287}, "sites": [["Ca", "4k", 0, 0, 0.2349], ["Ca", "8n", 0, 0.327, 0.2284], ["Rh", "4i", 0, 0.1625, 0], ["Ag", "2b", 0.5, 0, 0], ["Ag", "2c", 0.5, 0, 0.5], ["Ag", "4j", 0, 0.1638, 0.5]], "relaxed_in": "r²SCAN", "starting_structure": "a calculated one from the Alexandria database"}, "ground_state": {"method": "r²SCAN", "program": "our DFT code", "energy_above_hull_meV_per_atom": 34, "magnetic_order": "none"}, "run_times": {"this_property": ["Our DFT code, r²SCAN single point with Bader charges (12 atoms, 320 k-points): 16 s on 16 vCPUs (AMD EPYC)."]}}